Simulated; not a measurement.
{"formula": "Hf5FeCo4", "space_group": "P4/mmm", "property": "relaxed structure and formation energy", "method": {"name": "r²SCAN", "program": "our DFT code", "known_error": "On magnetic metals in our tests, it missed measured formation enthalpies by 0.08 eV per atom and volumes by 2% on average. Its competing phases and elements may have used any of our builds. Put on one zero, their energies agreed within 0.13 meV per atom in nine of ten, but about one magnetic run in fifty ended in another state."}, "notes": ["A learned potential took the relaxation's first steps, and DFT finished it. No distortion of lower symmetry was looked for, except any that an order of spins or orbitals brings, so the crystal may be unstable against one.", "The values with spin–orbit coupling rest on a further run, with no atom moved and the spins started along c. All the others leave it out. In our tests on six compounds, our DFT code and VASP differed by 0.01 eV per atom on average in the coupling's effect on the formation energy.", "The hull is built from a list of measured and predicted phases of these elements, in the same method. Most of those were relaxed by a learned potential and then loosely by DFT, which in a few left the potential's cell as it was.", "In our tests the cohesive energies of 22 transition metals missed by 0.4 eV per atom on average, and a compound carries its elements' errors in proportion.", "The states at the Fermi level are averaged over about 0.1 eV.", "A label such as Hf1 counts that element's sites, in the structure's order.", "The formation energy is relative to hcp Hf, ferromagnetic bcc Fe and ferromagnetic fcc Co (lower in r²SCAN than its usual form).", "Our list of phases has no other structure of this formula, so none was compared.", "r²SCAN puts the magnetic metals Cr, Fe and Co too low in energy beside many of their compounds, so one that has been made can seem unstable, most of all where that element is among its competing phases. In our tests, the formation energies of CoSb, Co₂P, Zr₂Co, HfCo₂, FeGe, FeSi and Cr₃Si lay about 0.1 to 0.2 eV per atom above measured ones, but those of Pt's alloys with Cr or Fe (CrPt₃, FePt, FePt₃ and Fe₃Pt) lay about as far below.", "r²SCAN can give a metal moments that are too large, or that the real one lacks, and can choose the wrong order."], "structure": {"cell": {"a": 3.164, "c": 15.829}, "sites": [["Hf", "1a", 0, 0, 0], ["Hf", "2g", 0, 0, 0.2007], ["Hf", "2g", 0, 0, 0.402], ["Fe", "1d", 0.5, 0.5, 0.5], ["Co", "2h", 0.5, 0.5, 0.0997], ["Co", "2h", 0.5, 0.5, 0.2991]], "relaxed_in": "r²SCAN", "before_relaxation": {"source": "a calculated one from the Alexandria database", "space_group": "P4/mmm", "cell": {"a": 3.162, "c": 15.721}, "sites": [["Hf", "1a", 0, 0, 0], ["Hf", "2g", 0, 0, 0.2006], ["Hf", "2g", 0, 0, 0.4012], ["Fe", "1d", 0.5, 0.5, 0.5], ["Co", "2h", 0.5, 0.5, 0.1], ["Co", "2h", 0.5, 0.5, 0.2992]]}}, "values": {"formation_energy_eV_per_atom": -0.358, "energy_above_hull_meV_per_atom": 11, "cohesive_energy_eV_per_atom": 5.9, "band_gap_eV": 0.0, "states_at_fermi_level_per_eV_per_atom": 0.41, "unenhanced_sommerfeld_coefficient_mJ_per_K2_per_mol_of_atoms": 0.98, "density_g_per_cm3": 12.41, "volume_Å3_per_atom": 15.84, "magnetic_order": "ferromagnetic", "kind_of_order_is_decided_in_this_method": true, "net_moment_μB_per_formula_unit": 4.09, "formation_energy_with_spin_orbit_eV_per_atom": -0.369, "band_gap_with_spin_orbit_eV": 0.0, "states_at_fermi_level_with_spin_orbit_per_eV_per_atom": 0.41, "dimensions_of_bonding": 3, "is_polar": false, "nearest_neighbours_Å": {"Hf–Fe": 2.72, "Hf–Co": 2.73}, "neighbours": {"Hf1": "8 Co at 2.74 Å and 6 Hf (4 at 3.16 and 2 at 3.18 Å)", "Hf2": "8 Co (4 at 2.73 and 4 at 2.75 Å) and 6 Hf (4 at 3.16, 1 at 3.18 and 1 at 3.19 Å)", "Hf3": "4 Fe at 2.72 Å, 4 Co at 2.77 Å and 6 Hf (1 at 3.10, 4 at 3.16 and 1 at 3.19 Å)", "Fe": "8 Hf at 2.72 Å, 4 Fe at 3.16 Å and 2 Co at 3.18 Å", "Co1": "8 Hf (4 at 2.74 and 4 at 2.75 Å) and 6 Co at 3.16 Å", "Co2": "8 Hf (4 at 2.73 and 4 at 2.77 Å), 5 Co at 3.16 Å and 1 Fe at 3.18 Å"}, "lowest_mixture_of_other_formulas": [{"formula": "HfCo", "space_group": "Pm-3m", "share_of_atoms": 0.8, "formation_energy_eV_per_atom": -0.412, "structure_is_from": "the Materials Project"}, {"formula": "HfFe2", "space_group": "Fd-3m", "share_of_atoms": 0.15, "formation_energy_eV_per_atom": -0.256, "structure_is_from": "the Materials Project"}, {"formula": "Hf", "share_of_atoms": 0.05}], "energy_above_that_mixture_meV_per_atom": 11}, "notes_on_the_results": {"notes": ["The relaxed crystal is itself among the listed phases, one from Alexandria."]}, "run_times": {"relaxation_and_ground_state": ["The learned potential PET-OMat, first guess at the structure, which DFT may not use (10 atoms): 9 s on 4 vCPUs (Intel Xeon).", "Our DFT code, r²SCAN single point, 13 runs (10 atoms): from 13 s (324 k-points, light settings) to 39 s (324 k-points, spin-polarised, light settings) on 4 vCPUs, summing to 5.7 min.", "Our DFT code, r²SCAN single point, 24 runs (spin-polarised): from 18 s (20 atoms, 162 k-points, light settings) to 2.2 min (40 atoms, 128 k-points, light settings) on 16 vCPUs, summing to 16 min.", "Our DFT code, r²SCAN relaxation, 6 runs (spin-polarised): from 21 s (10 atoms, 288 k-points, 5 steps) to 3.8 min (40 atoms, 72 k-points, 5 steps) on 16 vCPUs (AMD EPYC), summing to 7.3 min.", "Our DFT code, r²SCAN single point (20 atoms, 200 k-points, spin-polarised, light settings): 99 s on 16 vCPUs (AMD EPYC).", "Our DFT code, r²SCAN single point (10 atoms, 288 k-points, spin-polarised, light settings): 1.9 min on 4 vCPUs (Intel Xeon).", "Our DFT code, r²SCAN single point with band energies (10 atoms, 576 k-points, bands at 162 k-points, spin-polarised): 49 s on 16 vCPUs (AMD EPYC).", "Our DFT code, r²SCAN single point with density of states (10 atoms, 162 k-points, 1,296-point k-mesh for the density of states, spin-polarised): 24 s on 16 vCPUs (AMD EPYC).", "Our DFT code, r²SCAN+SOC single point with density of states (10 atoms, 162 k-points, 1,296-point k-mesh for the density of states): 47 s on 16 vCPUs (AMD EPYC).", "Together these used 7.7 vCPU-hours."]}}